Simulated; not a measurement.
{"formula": "C10H14O5", "space_group": "P-1", "property": "refractive index and optical absorption", "method": {"name": "r²SCAN+rVV10 by independent particles, moved to HSE06's gap, without excitons, local fields, phonons or spin–orbit coupling", "program": "dft", "known_error": "In our tests on three crystals of molecules or rare-gas atoms the refractive index was 6 to 9% too high, partly because their relaxed cells are denser than the measured ones."}, "notes": ["Local fields, which are strong in a molecule or a molecular ion, would lower the index most along its bonds, and can halve the birefringence, though they hardly changed a carbonate's.", "The onsets rest on HSE06's gap, which is too narrow in such crystals, and leave out excitons, which lower a real edge and so take back much of that error, or reverse it. In our two tests, that gap lay 0.3 and 0.4 eV above the measured edge of absorption.", "The remaining notes are on the crystal's structure and ground state.", "In a crystal of molecules, the gap in r²SCAN+rVV10 was typically 35 to 45% narrower than by G₀W₀ in our tests."], "structure": {"cell": {"a": 7.324, "b": 8.26, "c": 8.874, "alpha": 85, "beta": 68.8, "gamma": 81.5}, "sites": [["C", "2i", 0.0188, 0.3964, 0.2862], ["C", "2i", 0.0819, 0.5618, 0.2818], ["C", "2i", 0.1473, 0.6236, 0.7558], ["C", "2i", 0.1917, 0.7921, 0.7701], ["C", "2i", 0.1908, 0.9141, 0.6291], ["C", "2i", 0.2765, 0.5109, 0.8011], ["C", "2i", 0.2798, 0.8622, 0.4587], ["C", "2i", 0.2915, 0.3304, 0.8191], ["C", "2i", 0.4021, 0.7545, 0.7816], ["C", "2i", 0.4328, 0.8488, 0.9067], ["H", "2i", 0.0248, 0.3644, 0.6203], ["H", "2i", 0.022, 0.9765, 0.8811], ["H", "2i", 0.0898, 0.6307, 0.1694], ["H", "2i", 0.2819, 0.2772, 0.7144], ["H", "2i", 0.2254, 0.547, 0.2953], ["H", "2i", 0.3319, 0.7319, 0.4508], ["H", "2i", 0.1692, 0.8946, 0.4018], ["H", "2i", 0.1714, 0.2908, 0.9252], ["H", "2i", 0.3321, 0.8211, 0.0278], ["H", "2i", 0.3241, 0.2508, 0.359], ["H", "2i", 0.4031, 0.9322, 0.3969], ["H", "2i", 0.4047, 0.9796, 0.88], ["H", "2i", 0.4315, 0.2831, 0.8328], ["H", "2i", 0.4145, 0.1803, 0.0996], ["O", "2i", 0.0547, 0.8626, 0.9129], ["O", "2i", 0.1103, 0.2713, 0.3273], ["O", "2i", 0.1164, 0.0541, 0.6646], ["O", "2i", 0.4119, 0.5773, 0.8347], ["O", "2i", 0.4563, 0.234, 0.3695]], "relaxed_in": "r²SCAN+rVV10", "starting_structure": "a measured one from the Crystallography Open Database"}, "values": {"refractive_index_at_long_wavelengths": 1.65, "electronic_permittivity": 2.72, "refractive_index_at_589_nm": 1.68, "refractive_index_at_589_nm_by_polarisation": {"at 37° from c": 1.56, "at 26° from b": 1.65, "at 38° from a": 1.82}, "birefringence_at_long_wavelengths": 0.22, "birefringence_at_589_nm": 0.264, "abbe_number": 28, "onset_of_direct_absorption_at_1_per_μm_eV": 4.53, "onset_above_band_gap_eV": 0.0, "onset_of_direct_absorption_at_10_per_μm_eV": 4.54, "direct_absorption_at_589_nm_per_μm": 0, "efficiency_of_an_ideal_solar_cell_0.5_μm_thick_by_direct_absorption_percent": 0.0}, "ground_state": {"method": "r²SCAN+rVV10", "program": "dft", "energy_above_hull_meV_per_atom": 191, "magnetic_order": "none"}, "notes_on_the_results": {"notes": ["Every transition is moved up by 0.95 eV, which makes the least direct gap 4.53 eV, as in HSE06. That is also its band gap.", "The transition across r²SCAN+rVV10's least direct gap, at Γ, is allowed: its Kane energy 2|p|²/m is 1.24 eV, as a mean over polarisations.", "Some polarisation reaches 1 per μm at 4.53 eV, and each has done so by 4.76 eV. But they don't all reach it at once until 5.83 eV.", "Up to 12 eV, the mean ε₂, smoothed by 0.1 eV, has peaks of 4.0 at 4.7 eV, 1.5 at 5.4 eV, 1.3 at 7.6 eV and 1.2 at 8.5 eV.", "The remaining notes are on the crystal's structure and ground state.", "Its volume ends 6% smaller than in the measured structure from which it began. The calculation leaves out thermal and zero-point expansion."]}, "run_times": {"this_property": ["HSE06 single point with band energies (58 atoms, 12 k-points, bands at 6 k-points): 24 s on 16 vCPUs (AMD EPYC).", "r²SCAN+rVV10 single point with independent-particle optics (58 atoms, 45 k-points, 213 bands, k·p interpolation between the k-points): 42 s on 16 vCPUs (AMD EPYC).", "r²SCAN+rVV10 single point with independent-particle optics (58 atoms, 45 k-points, 1 k-point for the optics, 84 empty bands): 32 s on 16 vCPUs (AMD EPYC).", "Together these used 26 vCPU-minutes."]}}